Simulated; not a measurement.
{"formula": "Mg5Ag4Zn", "space_group": "P4/mmm", "property": "optical response and colour of a metal", "method": {"name": "r²SCAN", "program": "dft", "known_error": "In our tests on 21 metals, its reflectance near 633 nm missed the measured one by 4 percentage points in the median, but by 19 to 28 in copper, TiN and AuAl₂, and in an earlier test by 38 in VN."}, "notes": ["The spectrum is that of independent particles, without local fields or spin–orbit coupling. The free electrons' damping isn't calculated, but taken as 0.1 eV. The transitions between bands are smeared by 0.1 eV, and their lifetimes, which would smooth peaks and dips, are left out.", "A reflectance is a flat surface's at normal incidence, and the colour is that of its mirror reflection in daylight. They and ε are means over polarisations. The film is free-standing and has that mean ε, and the sunlight is AM1.5G. The sphere is far smaller than the wavelength, and a value for a range is a mean over photon energy.", "r²SCAN puts the filled d bands of Ag too high, so any transitions from them begin too low, in a true metal by some tenths of an eV.", "The lowest plasmon is taken as the first energy at which ε₁ rises through zero with an ε₂ under 2, or under 5 if that zero is sharp. The strongest peak of energy loss can lie far higher. Over 8 eV ε₁ often grazes zero, so the plasmon can be many eV wide, and another zero could have counted. Its energy hasn't been tested against measurement."], "values": {"unscreened_plasma_energy_of_free_electrons_eV": 7.55, "least_unscreened_plasma_energy_over_polarisations_eV": 7.04, "polarisation_of_plasmon_and_onset": "none, as they are those of the mean ε", "lowest_plasmon_eV": 8.75, "interband_onset_eV": null, "reflectance_percent": {"450 nm": 83, "550 nm": 81, "633 nm": 79, "650 nm": 81}, "permittivity_at_633_nm": {"ε1": -22, "ε2": 17}, "interband_ε2": {"0.5 eV": 43, "0.75 eV": 25, "1 eV": 22, "1.25 eV": 22, "1.5 eV": 26, "2 eV": 16, "3 eV": 3.8, "5 eV": 2.1}, "plasmonic_quality_−ε1/ε2_at_633_nm": 1.4, "colour_CIELAB": {"L*": 92, "a*": -1, "b*": -2, "C*": 2}, "sunlight_absorbed_by_an_opaque_piece_percent": 18, "daylight_through_a_10_nm_film_percent": 21, "width_of_hyperbolic_range_eV": 0.0, "absorption_of_a_small_sphere_in_water_um2_per_um3": {"400 to 700 nm": 9.3, "700 to 1350 nm": 2.7}, "mean_interband_ε2_from_800_to_2500_nm": 25}, "structure": {"cell": {"a": 3.292, "c": 16.501}, "sites": [["Mg", "1a", 0, 0, 0], ["Mg", "2g", 0, 0, 0.2012], ["Mg", "2g", 0, 0, 0.4017], ["Ag", "2h", 0.5, 0.5, 0.1011], ["Ag", "2h", 0.5, 0.5, 0.3022], ["Zn", "1d", 0.5, 0.5, 0.5]], "relaxed_in": "r²SCAN", "starting_structure": "a calculated one from the Alexandria database"}, "ground_state": {"method": "r²SCAN", "program": "dft", "energy_above_hull_meV_per_atom": 12, "magnetic_order": "none"}, "notes_on_the_results": {"notes": ["The free electrons' plasma energy is 7.55 eV (7.8 across c and 7.0 along c). With the transitions between bands, the lowest plasmon lies at 8.75 eV, where the mean ε₁ rises through zero and ε₂, with the free electrons' part, is 1.0.", "Up to 8 eV, the mean ε₂ of the transitions between bands has a local peak of 30 at 1.6 eV. It is already over 1 at 0.3 eV, the lowest energy that is looked at, so no onset is given. A clear window, in which it stays under 1 just above the plasmon, is looked for only where the plasmon lies under 5 eV.", "At 633 nm, depending on the polarisation, it reflects 79% across c and 81% along c, a contrast of 2 points.", "The absorption of a small sphere of it in water has no strong, clear peak between 0.5 and 5 eV, but rises to 237 μm² per μm³ by 5 eV. The sphere's plasmon needs ε₁ near −3.5 and a small ε₂."]}, "run_times": {"this_property": ["r²SCAN single point with independent-particle optics (10 atoms, 507 k-points, 124 bands, k·p interpolation between the k-points): 1.9 min on 4 vCPUs (AMD EPYC)."]}}